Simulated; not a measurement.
{"formula": "TlBe2(BO3)F2", "space_group": "R32", "property": "infrared spectrum", "method": {"name": "r²SCAN, from the harmonic vibrations at Γ and the Born charges", "program": "dft", "known_error": "In our tests of r²SCAN on 200 measured infrared and Raman lines of 41 crystals, half of the frequencies were within 1.6% and nine in ten within 7%, soft ones worst, but no intensity was compared with a measurement."}, "notes": ["By symmetry, the optical modes are 3A1, seen in Raman spectra alone; 5A2, seen in infrared spectra alone; and 8E, seen in both Raman and infrared spectra.", "Only a few kinds of bond are examined in naming a mode's motion, so it may also stretch others.", "The lines are at their harmonic, transverse frequencies. Stability away from Γ wasn't calculated. Intensities are areas, averaged over directions and for a mole of the formula as it's written. A relative one has the largest as 100, and is null where symmetry forbids the line. Brackets give the direction of the field that is absorbed. Only the main shares of the kinetic energy are given.", "The values leave out spin–orbit coupling.", "The remaining notes are on the crystal's structure and ground state.", "The gap in r²SCAN is typically 20 to 30% too narrow, by our tests.", "With spin–orbit coupling a gap in r²SCAN is usually too narrow, so it needn't be nearer the real one than the gap without."], "caution": "Some of these results are doubtful; see the notes after them.", "values": {"infrared_active_lines": 13, "strongest_line_cm-1": 1306, "its_intensity_km_per_mol": 2125, "total_intensity_km_per_mol": 6055, "highest_polar_longitudinal_frequency_cm-1": 1384, "lines": [{"frequency_cm-1": 49, "symmetry": "E (⊥ c)", "relative_intensity": 3, "raman_active": true, "kinetic_energy": "O 36%, Tl 35%"}, {"frequency_cm-1": 72, "symmetry": "A2 (∥ c)", "relative_intensity": 2, "raman_active": false, "kinetic_energy": "Tl 36%, O 31%, F 19%"}, {"frequency_cm-1": 109, "symmetry": "E (⊥ c)", "relative_intensity": 3, "raman_active": true, "kinetic_energy": "F 64%, O 34%"}, {"frequency_cm-1": 206, "symmetry": "E (⊥ c)", "relative_intensity": 2, "raman_active": true, "kinetic_energy": "F 91%"}, {"frequency_cm-1": 344, "symmetry": "A1", "relative_intensity": null, "raman_active": true, "kinetic_energy": "F 79%, Be 20%"}, {"frequency_cm-1": 349, "symmetry": "E (⊥ c)", "relative_intensity": 6, "raman_active": true, "kinetic_energy": "O 72%, F 21%"}, {"frequency_cm-1": 398, "symmetry": "A2 (∥ c)", "relative_intensity": 0, "raman_active": false, "kinetic_energy": "O 43%, F 40%"}, {"frequency_cm-1": 593, "symmetry": "A2 (∥ c)", "relative_intensity": 1, "raman_active": false, "kinetic_energy": "O 70%, B 21%"}, {"frequency_cm-1": 658, "symmetry": "E (⊥ c)", "relative_intensity": 3, "raman_active": true, "kinetic_energy": "Be 69%, O 24%"}, {"frequency_cm-1": 717, "symmetry": "A2 (∥ c)", "relative_intensity": 2, "raman_active": false, "kinetic_energy": "B 48%, O 21%, Be 17%"}, {"frequency_cm-1": 751, "symmetry": "E (⊥ c)", "relative_intensity": 93, "raman_active": true, "kinetic_energy": "Be 82%, O 17%"}, {"frequency_cm-1": 798, "symmetry": "E (⊥ c)", "relative_intensity": 15, "raman_active": true, "kinetic_energy": "O 72%, Be 25%"}, {"frequency_cm-1": 829, "symmetry": "A2 (∥ c)", "relative_intensity": 55, "raman_active": false, "kinetic_energy": "Be 64%, O 20%"}, {"frequency_cm-1": 860, "symmetry": "A1", "relative_intensity": null, "raman_active": true, "kinetic_energy": "Be 76%, F 21%"}, {"frequency_cm-1": 991, "symmetry": "A1", "relative_intensity": null, "raman_active": true, "kinetic_energy": "O 96%"}, {"frequency_cm-1": 1306, "symmetry": "E (⊥ c)", "relative_intensity": 100, "raman_active": true, "kinetic_energy": "B 74%, O 25%", "motion": "stretches B–O"}]}, "structure": {"cell": {"a": 4.439, "c": 19.669}, "sites": [["Tl", "3a", 0, 0, 0], ["Be", "6c", 0, 0, 0.195], ["B", "3b", 0, 0, 0.5], ["O", "9e", 0.3088, 0, 0.5], ["F", "6c", 0, 0, 0.273]], "relaxed_in": "r²SCAN", "starting_structure": "a measured one from the Crystallography Open Database"}, "ground_state": {"method": "r²SCAN", "program": "dft", "energy_above_hull_meV_per_atom": 0, "magnetic_order": "none"}, "notes_on_the_results": {"notes": ["The second strongest line, at 751 cm⁻¹, is 93% as strong as the strongest, so a small error could make them change places.", "The Born charges, as means over directions and each element's atoms, are 1.67 for Tl, 1.90 for Be, 2.10 for B, −1.67 for O and −1.28 for F. A line's dipole needn't follow from the mean Born charges, since their principal values run from 0.72 to 2.79 for B and from −2.34 to −0.99 for O."]}, "run_times": {"this_property": ["r²SCAN DFPT Γ-point phonons, permittivity and Born charges with their ground state (9 atoms, 108 k-points, further k-points of its own for the field's response): 8 s on 16 vCPUs (AMD EPYC)."]}}